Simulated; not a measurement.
{"material": "amorphous SiO₂/largely crystalline HfO₂ with an oxide layer of La, at 10.9×10¹⁴ cations/cm²", "family": "thinner and thicker dipole layers between amorphous silica and largely crystalline hafnia", "design": {"dopant": "La", "codopant": null, "share": 50, "cations": 12}, "added_cations_1e14_per_cm2": {"La": 10.88}, "method": "Learned potentials made this structure. NEP89 quenched the two films, and PET-MAD relaxed them, and then, with every mass set to 25 u, melted the middle of the stack at 5000 K, held it at 3200 K for 4.5 ps, cooled it to 1400 K in 9 ps and then to 100 K, and relaxed it. r²SCAN at 500 eV (PAW, Γ point, dipole correction) then relaxed it for up to 12 steps, towards 0.12 eV/Å. Atoms tagged 0 stayed where the potentials put them, and those tagged 2 moved as one body. The undoped stacks' and crystalline oxides' values were calculated beforehand in the DFT code, with the same PAW files. A threshold shift is the vacuum step of a blank, which is the same stack with a layer of HfO₂, less this stack's. The blank's layer has as many cations as this one. What HSE06 adds to the blank is taken from a blank with eight. No cell was tested for whether bonds still join the silica to the hafnia.", "check_against_measurements": "At this dose the method failed its check. With La, Al and Y, mean shifts from the blank were 0.37 V off, where predicting no shift gives 0.29, though the three came out in the measured order. From the stack with no layer, which wasn't the check's zero, they were 0.20 V off. The measured values were interpolated or scaled from other doses, and the other elements and quantities are unchecked at this one. Measured with La alone, in other stacks: −55 mV for each 10¹⁴/cm² (Suarez-Segovia et al., IEEE Electron Device Letters), and −0.35 V from a cap of unknown dose (Sato et al., VLSI Symposium 2008).", "limits": "There is no silicon channel, gate metal or fixed charge, and the layer was put at the interface by hand. The potentials have no explicit long-range electrostatics. PET-MAD's energies favour large dipoles more than r²SCAN's do, so it probably exaggerates differences between layers. The slab's free faces can set its gap. The melt's height is fixed by an assumed volume for each oxide, which the added thickness mostly repeats.", "note": "This is one small glass. Its step scatters from glass to glass by 0.6 to 1.2 V, depending on the layer, so only the mean of many is a prediction. A state's shares are as the DFT code divides it among the atoms, and another division would give other shares.", "zero_of_the_shifts": "The blank only adds HfO₂ to HfO₂, which should shift nothing, yet its vacuum step lies 0.41 ± 0.05 V from that of the stack with no layer, for an unknown cause. So the zero of these shifts is unsure by about that much, and those from the blank were mostly more negative than the measured ones.", "threshold_shift_of_all_cells_V": {"mean": -0.911, "standard_error": 0.063, "cells": 128, "mean_from_the_stack_with_no_layer": -0.501}, "r2SCAN": {"vacuum_step_hafnia_less_silica_eV": -0.794, "slab_gap_eV": 4.01, "highest_filled_state_shares": {"O": 0.94, "Si": 0.0, "Hf": 0.02, "La": 0.04}, "lowest_empty_state_shares": {"O": 0.43, "Si": 0.01, "Hf": 0.04, "La": 0.52}, "threshold_shift_V": -0.95, "largest_force_left_eV_per_angstrom": 0.12, "dopants": {"La": {"effective_coordination_number": 5.11, "oxygen_bond_angstrom": 2.406, "share_of_its_oxygens_on_Si": 0.27, "share_of_its_oxygens_on_Hf": 0.62}}, "Si_O_Si_bridges": 43, "oxygens_on_one_Si": 10, "O_O_bonds": 0}, "structure_from_the_learned_potentials": {"cell_angstrom": [10.5, 10.5, 31.0], "elements": "O O O O Si O O Si Si Si O O Si O O O O Si Si O O O O O Si Si O Si O O O O O Si Si Si O Si Si Si Si O O O O O O Si O O O O O O O O O O Si Si Si O O Si O O Si O O O Si O O O O O Hf O O Hf O O O O Hf O O O O O O O Hf O Hf O Hf O O Hf O O Hf Hf Hf Hf O Hf Hf O O Hf O O Hf O O O O O O Hf Hf O Hf O O O O O Hf Hf Hf O O Hf O Hf O O Hf O O O O O O O O La La La O O La La O O O La La O La O O La O La La O O O La O", "tags": "101101000001100010010001011001010111111110001101100101011110111010010001211112222122122111112211122211121112211212122121211121121212222212211222111111111111111111111111111111", "positions_angstrom": [[1.318, 6.126, 10.886], [8.428, 9.501, 7.391], [1.256, 2.477, 9.569], [5.737, 6.097, 12.647], [6.46, 1.243, 5.914], [9.629, 5.367, 9.805], [7.334, 5.438, 5.631], [0.918, 10.482, 6.428], [5.293, 10.36, 8.159], [8.407, 6.592, 6.09], [3.147, 2.494, 5.997], [9.014, 5.34, 12.457], [7.54, 8.125, 11.091], [2.041, 4.934, 5.968], [6.105, 4.55, 7.881], [6.341, 0.931, 7.507], [5.019, 10.101, 9.747], [0.314, 2.493, 8.241], [7.405, 8.448, 8.086], [1.762, 9.583, 10.249], [0.814, 1.424, 7.151], [8.409, 8.034, 5.259], [5.873, 8.886, 7.698], [4.828, 5.233, 10.09], [0.693, 5.272, 6.835], [4.813, 9.123, 11.041], [6.263, 8.936, 11.794], [3.574, 0.929, 6.042], [9.287, 2.164, 8.634], [5.393, 2.769, 9.72], [3.861, 0.274, 7.518], [3.742, 9.888, 11.977], [2.281, 0.068, 5.53], [0.526, 9.326, 9.217], [1.774, 5.192, 12.156], [3.594, 1.351, 16.613], [6.295, 2.312, 12.312], [0.406, 6.338, 9.54], [9.082, 1.242, 9.933], [8.438, 5.26, 10.951], [2.136, 10.053, 11.779], [7.872, 6.982, 7.582], [10.147, 10.115, 5.48], [5.003, 0.852, 5.244], [8.713, 8.54, 12.087], [10.417, 7.874, 9.557], [0.218, 3.897, 7.5], [6.642, 2.599, 10.779], [1.845, 1.171, 11.865], [9.927, 5.966, 6.064], [1.153, 6.205, 8.063], [4.304, 7.584, 10.875], [7.592, 0.254, 5.254], [4.928, 4.888, 15.176], [3.555, 4.084, 8.008], [7.533, 1.232, 10.368], [3.373, 5.302, 12.186], [7.624, 3.893, 10.637], [0.95, 2.298, 11.158], [6.264, 4.364, 6.249], [4.645, 6.073, 11.473], [9.859, 10.365, 9.658], [1.2, 3.669, 11.954], [4.898, 4.13, 8.922], [9.861, 1.88, 11.25], [6.743, 2.852, 5.8], [3.355, 4.049, 6.382], [7.693, 0.304, 17.366], [0.94, 9.397, 7.632], [4.732, 4.597, 5.694], [8.635, 9.6, 5.781], [7.593, 8.777, 9.631], [4.427, 9.555, 23.94], [8.4, 4.412, 22.127], [8.393, 7.801, 22.11], [5.687, 4.453, 21.371], [0.933, 2.854, 18.139], [7.196, 0.809, 25.7], [1.898, 9.553, 23.734], [0.656, 2.555, 25.322], [7.196, 7.811, 25.712], [4.204, 2.533, 20.567], [7.196, 4.304, 25.706], [4.753, 4.309, 25.749], [6.006, 10.174, 16.48], [4.752, 7.803, 25.751], [4.432, 2.557, 23.935], [8.022, 6.246, 20.022], [2.814, 4.014, 18.102], [8.296, 0.818, 22.106], [0.616, 6.199, 19.964], [10.235, 9.514, 20.245], [5.901, 2.556, 25.329], [9.674, 9.555, 23.943], [9.359, 10.01, 18.362], [5.166, 1.707, 17.019], [6.019, 2.367, 21.56], [4.754, 0.808, 25.751], [7.147, 6.064, 23.751], [5.9, 9.555, 25.332], [6.215, 8.175, 16.386], [3.227, 7.922, 22.102], [1.266, 9.745, 21.683], [0.651, 6.056, 25.325], [2.351, 2.399, 21.595], [4.326, 9.282, 20.939], [2.444, 9.481, 20.105], [3.313, 7.806, 24.22], [5.896, 6.056, 25.332], [1.245, 3.141, 20.124], [9.114, 6.182, 15.273], [8.56, 7.807, 24.233], [4.746, 9.047, 18.955], [7.146, 9.557, 23.747], [9.676, 7.537, 20.433], [4.43, 6.058, 23.932], [10.008, 4.309, 25.753], [0.689, 3.754, 16.265], [1.949, 7.809, 25.698], [3.145, 0.53, 22.097], [9.676, 6.059, 23.939], [7.058, 5.862, 21.696], [7.38, 9.592, 21.582], [0.671, 1.17, 21.747], [3.316, 4.307, 24.217], [9.547, 3.917, 18.384], [9.714, 1.644, 14.176], [1.903, 2.558, 23.734], [5.692, 0.261, 21.436], [1.949, 4.303, 25.691], [4.2, 4.423, 19.539], [3.318, 0.806, 24.217], [8.564, 4.308, 24.232], [10.009, 0.807, 25.752], [9.679, 2.559, 23.939], [0.654, 9.553, 25.324], [3.486, 6.195, 20.003], [8.566, 0.807, 24.229], [1.949, 0.804, 25.688], [7.197, 2.431, 20.065], [2.07, 6.301, 21.458], [1.9, 6.062, 23.738], [10.007, 7.804, 25.756], [7.151, 2.562, 23.745], [3.812, 10.224, 16.305], [7.474, 3.727, 15.394], [10.042, 1.395, 18.674], [1.344, 9.362, 12.987], [1.238, 5.576, 13.63], [5.508, 2.737, 14.447], [10.247, 6.014, 17.449], [8.144, 0.198, 13.244], [5.908, 7.94, 21.222], [2.791, 4.382, 22.055], [10.213, 7.512, 13.561], [2.492, 8.831, 17.877], [6.373, 0.388, 14.719], [9.329, 7.866, 18.356], [1.86, 6.826, 16.798], [9.477, 2.577, 20.898], [2.773, 4.901, 15.872], [9.5, 9.436, 14.541], [6.65, 6.225, 14.772], [5.765, 4.823, 18.43], [3.269, 2.239, 15.286], [6.447, 7.469, 18.714], [0.63, 7.785, 21.917], [9.637, 3.936, 14.356], [0.77, 0.284, 15.032], [7.734, 9.324, 19.674], [2.278, 1.354, 17.564], [7.468, 6.552, 10.742], [7.408, 3.021, 17.785], [0.423, 9.733, 17.081]]}, "structure_after_r2SCAN": {"cell_angstrom": [10.5, 10.5, 31.0], "elements": "O O O O Si O O Si Si Si O O Si O O O O Si Si O O O O O Si Si O Si O O O O O Si Si Si O Si Si Si Si O O O O O O Si O O O O O O O O O O Si Si Si O O Si O O Si O O O Si O O O O O Hf O O Hf O O O O Hf O O O O O O O Hf O Hf O Hf O O Hf O O Hf Hf Hf Hf O Hf Hf O O Hf O O Hf O O O O O O Hf Hf O Hf O O O O O Hf Hf Hf O O Hf O Hf O O Hf O O O O O O O O La La La O O La La O O O La La O La O O La O La La O O O La O", "tags": "101101000001100010010001011001010111111110001101100101011110111010010001211112222122122111112211122211121112211212122121211121121212222212211222111111111111111111111111111111", "positions_angstrom": [[1.262, 6.165, 10.8], [8.428, 9.501, 7.391], [1.268, 2.507, 9.554], [5.636, 6.09, 12.547], [6.46, 1.243, 5.914], [9.553, 5.426, 9.633], [7.334, 5.438, 5.631], [0.918, 10.482, 6.428], [5.293, 10.36, 8.159], [8.407, 6.592, 6.09], [3.147, 2.494, 5.997], [9.042, 5.476, 12.252], [7.451, 8.168, 11.05], [2.041, 4.934, 5.968], [6.105, 4.55, 7.881], [6.341, 0.931, 7.507], [4.961, 10.112, 9.738], [0.314, 2.493, 8.241], [7.405, 8.448, 8.086], [1.701, 9.637, 10.258], [0.814, 1.424, 7.151], [8.409, 8.034, 5.259], [5.873, 8.886, 7.698], [4.793, 5.252, 10.048], [0.693, 5.272, 6.835], [4.69, 9.116, 11.003], [6.133, 8.908, 11.763], [3.574, 0.929, 6.042], [9.287, 2.164, 8.634], [5.373, 2.767, 9.695], [3.861, 0.274, 7.518], [3.651, 9.868, 11.98], [2.281, 0.068, 5.53], [0.488, 9.355, 9.211], [1.652, 5.268, 12.096], [2.993, 1.796, 16.323], [6.266, 2.477, 12.263], [0.351, 6.38, 9.481], [9.069, 1.258, 9.939], [8.392, 5.348, 10.799], [2.054, 10.124, 11.789], [7.872, 6.982, 7.582], [10.147, 10.115, 5.48], [5.003, 0.852, 5.244], [8.591, 8.636, 12.037], [10.357, 7.909, 9.504], [0.218, 3.897, 7.5], [6.641, 2.671, 10.732], [1.865, 1.261, 11.856], [9.927, 5.966, 6.064], [1.153, 6.205, 8.063], [4.162, 7.59, 10.808], [7.592, 0.254, 5.254], [4.398, 5.259, 15.016], [3.555, 4.084, 8.008], [7.518, 1.279, 10.388], [3.269, 5.279, 12.105], [7.603, 3.958, 10.517], [0.935, 2.359, 11.14], [6.264, 4.364, 6.249], [4.523, 6.089, 11.404], [9.808, 10.377, 9.629], [1.124, 3.736, 11.928], [4.898, 4.13, 8.922], [9.869, 1.898, 11.225], [6.743, 2.852, 5.8], [3.355, 4.049, 6.382], [7.057, 0.771, 17.089], [0.94, 9.397, 7.632], [4.732, 4.597, 5.694], [8.635, 9.6, 5.781], [7.542, 8.862, 9.613], [3.638, 10.074, 23.64], [7.642, 4.925, 21.844], [7.63, 8.304, 21.821], [4.949, 4.967, 21.096], [0.272, 3.263, 17.886], [6.407, 1.328, 25.4], [1.109, 10.072, 23.434], [-0.133, 3.074, 25.023], [6.407, 8.33, 25.412], [3.482, 3.036, 20.325], [6.406, 4.823, 25.406], [3.964, 4.828, 25.449], [5.357, 10.6, 16.249], [3.963, 8.322, 25.451], [3.642, 3.076, 23.635], [7.315, 6.739, 19.748], [2.109, 4.479, 17.942], [7.494, 1.358, 21.809], [-0.095, 6.681, 19.698], [9.422, 10.042, 20.05], [5.112, 3.075, 25.029], [8.885, 10.074, 23.643], [8.696, 10.474, 18.103], [4.546, 2.126, 16.781], [5.302, 2.848, 21.296], [3.965, 1.327, 25.451], [6.358, 6.583, 23.451], [5.11, 10.074, 25.032], [5.631, 8.606, 16.172], [2.474, 8.455, 21.813], [0.518, 10.245, 21.391], [-0.138, 6.575, 25.025], [1.627, 2.904, 21.307], [3.579, 9.802, 20.638], [1.68, 9.931, 19.798], [2.524, 8.324, 23.92], [5.106, 6.575, 25.032], [0.505, 3.619, 19.866], [8.59, 6.479, 15.072], [7.771, 8.326, 23.934], [4.036, 9.582, 18.661], [6.356, 10.076, 23.447], [8.944, 8.03, 20.163], [3.641, 6.576, 23.632], [9.219, 4.828, 25.454], [0.106, 4.165, 16.048], [1.16, 8.328, 25.398], [2.397, 1.01, 21.779], [8.887, 6.578, 23.639], [6.318, 6.375, 21.408], [6.646, 10.098, 21.261], [-0.062, 1.673, 21.484], [2.527, 4.826, 23.917], [8.861, 4.351, 18.099], [9.205, 1.894, 14.046], [1.114, 3.077, 23.434], [4.952, 0.765, 21.113], [1.16, 4.822, 25.391], [3.522, 4.958, 19.335], [2.529, 1.325, 23.918], [7.775, 4.827, 23.932], [9.22, 1.326, 25.452], [8.889, 3.078, 23.64], [-0.135, 10.072, 25.024], [2.781, 6.755, 19.701], [7.777, 1.326, 23.929], [1.16, 1.322, 25.388], [6.463, 2.955, 19.798], [1.348, 6.823, 21.162], [1.111, 6.581, 23.438], [9.218, 8.323, 25.456], [6.362, 3.08, 23.445], [3.161, 10.666, 16.001], [6.897, 4.068, 15.188], [9.329, 1.868, 18.437], [1.188, 9.507, 12.981], [1.094, 5.782, 13.509], [4.967, 3.177, 14.117], [9.642, 6.426, 17.266], [7.687, 0.354, 13.193], [5.158, 8.461, 20.942], [2.05, 4.908, 21.75], [10.038, 7.716, 13.581], [1.84, 9.235, 17.601], [5.791, 0.755, 14.499], [8.725, 8.341, 18.097], [1.152, 7.321, 16.336], [8.759, 3.092, 20.628], [2.253, 5.299, 15.72], [9.183, 9.682, 14.418], [6.178, 6.571, 14.746], [5.033, 5.396, 18.178], [2.722, 2.675, 14.984], [5.679, 7.916, 18.475], [-0.108, 8.28, 21.635], [9.084, 4.166, 14.22], [0.368, 0.625, 14.831], [7.005, 9.769, 19.365], [1.656, 1.831, 17.245], [7.376, 6.611, 10.624], [6.771, 3.355, 17.517], [-0.164, 10.245, 16.928]]}, "run_times": ["melt and quench of 2 cells with the learned potential PET-MAD, 64 runs (174 atoms): 2,395 to 6,739 s each on 4 vCPUs (AMD EPYC, Intel Xeon).", "r²SCAN relaxation, 128 runs (174 atoms): 139 to 1,175 s each on 16 vCPUs (AMD EPYC, Intel Xeon).", "HSE06 single point, 4 runs (174 atoms): 492 to 1,382 s each on 16 vCPUs (AMD EPYC, Intel Xeon)."]}